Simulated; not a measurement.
{"formula": "NaTi2SbO6", "space_group": "P4mm", "property": "electric field gradients and quadrupole couplings", "method": {"name": "r²SCAN", "program": "dft", "known_error": "In our tests on 74 crystals, 83 quadrupole couplings of various elements lay typically 10% from the measured ones, and within 25% four times in five, though small ones can be far off."}, "notes": ["The gradients are for atoms at rest. Vzz is the tensor's principal value of largest size. A coupling is the size of eQVzz/h, for the isotope's tabulated quadrupole moment Q (Stone, IAEA, INDC(NDS)-0833, 2021). A site's number counts its element's sites in the structure's order.", "Spin–orbit coupling is left out, which can move the gradients at and beside Sb. In our tests it moved some heavy elements' by next to nothing, and Bi's in Bi₂Se₃ by over half.", "The remaining notes are on the crystal's structure and ground state.", "The gap in r²SCAN is typically 20 to 30% too narrow, by our tests."], "structure": {"cell": {"a": 5.346, "c": 4.468}, "sites": [["Na", "1a", 0, 0, 0], ["Ti", "2c", 0.5, 0, 0.4485], ["Sb", "1b", 0.5, 0.5, 0.0743], ["O", "2c", 0.5, 0, 0.83], ["O", "4d", 0.2602, 0.2602, 0.3252]], "relaxed_in": "r²SCAN", "starting_structure": "a calculated one, made by putting other elements into a structure from the Materials Project or the Crystallography Open Database and relaxing it with the learned potential PET-OMat"}, "values": {"sites": {"Na": {"Vzz_1e21_V_per_m2": 0.65, "asymmetry": 0.0, "isotope": "23Na", "quadrupole_coupling_size_MHz": 1.64, "highest_NQR_line_MHz": 0.82}, "Ti": {"Vzz_1e21_V_per_m2": -1.29, "asymmetry": 0.7, "isotope": "49Ti", "quadrupole_coupling_size_MHz": 7.72, "highest_NQR_line_MHz": 1.57}, "Sb": {"Vzz_1e21_V_per_m2": -22.1, "asymmetry": 0.0, "Vzz_axis": "along c", "isotope": "121Sb", "quadrupole_coupling_size_MHz": 290, "highest_NQR_line_MHz": 87.0}, "O1": {"Vzz_1e21_V_per_m2": -1.27, "asymmetry": 0.03, "isotope": "17O", "quadrupole_coupling_size_MHz": 0.783, "highest_NQR_line_MHz": 0.235}, "O2": {"Vzz_1e21_V_per_m2": -4.94, "asymmetry": 0.65, "isotope": "17O", "quadrupole_coupling_size_MHz": 3.06, "highest_NQR_line_MHz": 0.857}}}, "ground_state": {"method": "r²SCAN", "program": "dft", "energy_above_hull_meV_per_atom": 43, "magnetic_order": "none"}, "notes_on_the_results": {"notes": ["By Löwdin's projections, Sb's p orbital along the axis of Vzz holds 0.74 electrons, and the two across it 0.52 each on average. These counts move charge from anions to cations, so they compare only between sites with like neighbours, and to about 0.03 electron. In our tests such counts followed large changes of a gradient, but not always those of about 10%."]}, "run_times": {"this_property": ["r²SCAN single point with electric field gradients (10 atoms, 300 k-points): 22 s on 4 vCPUs (Intel Xeon).", "r²SCAN single point (10 atoms, 300 k-points): 23 s on 4 vCPUs (Intel Xeon).", "Together these used 3.0 vCPU-minutes."]}}